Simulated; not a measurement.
{"formula": "MgZnGeO4", "space_group": "Imma", "property": "electric field gradients and quadrupole couplings", "method": {"name": "r²SCAN", "program": "dft", "known_error": "In our tests on 74 crystals, 83 quadrupole couplings of various elements lay typically 10% from the measured ones, and within 25% four times in five, though small ones can be far off."}, "notes": ["The gradients are for atoms at rest. Vzz is the tensor's principal value of largest size. A coupling is the size of eQVzz/h, for the isotope's tabulated quadrupole moment Q (Stone, IAEA, INDC(NDS)-0833, 2021). A site's number counts its element's sites in the structure's order.", "The remaining notes are on the crystal's structure and ground state.", "The gap in r²SCAN is typically 20 to 30% too narrow, by our tests."], "caution": "Some of these results are doubtful; see the notes after them.", "values": {"sites": {"Mg": {"Vzz_1e21_V_per_m2": 0.98, "asymmetry": 0.16, "isotope": "25Mg", "quadrupole_coupling_size_MHz": 4.73, "highest_NQR_line_MHz": 1.41}, "Zn": {"Vzz_1e21_V_per_m2": 3.23, "asymmetry": 0.11, "Vzz_axis": "at 54° to its shortest bond (to O)", "isotope": "67Zn", "quadrupole_coupling_size_MHz": 9.54, "highest_NQR_line_MHz": 2.85}, "Ge": {"Vzz_1e21_V_per_m2": -0.44, "asymmetry": 0.88, "isotope": "73Ge", "quadrupole_coupling_size_MHz": 2.11, "highest_NQR_line_MHz": 0.328}, "O1": {"Vzz_1e21_V_per_m2": 11.2, "asymmetry": 0.15, "isotope": "17O", "quadrupole_coupling_size_MHz": 6.93, "highest_NQR_line_MHz": 2.07}, "O2": {"Vzz_1e21_V_per_m2": 11.2, "asymmetry": 0.15, "isotope": "17O", "quadrupole_coupling_size_MHz": 6.92, "highest_NQR_line_MHz": 2.06}}}, "structure": {"cell": {"a": 5.835, "b": 5.892, "c": 8.286}, "sites": [["Mg", "4a", 0, 0, 0], ["Zn", "4c", 0.25, 0.25, 0.25], ["Ge", "4e", 0, 0.25, 0.6244], ["O", "8h", 0, 0.0044, 0.7501], ["O", "8i", 0.2493, 0.25, 0.998]], "relaxed_in": "r²SCAN", "starting_structure": "a calculated one from the Alexandria database"}, "ground_state": {"method": "r²SCAN", "program": "dft", "energy_above_hull_meV_per_atom": 33, "magnetic_order": "none"}, "notes_on_the_results": {"notes": ["Among the atoms of Zn, Vzz lies along 2 different directions.", "Where the asymmetry is near 1, Vzz's sign and axis say little.", "The remaining notes are on the crystal's structure and ground state.", "The crystal lies 33 meV per atom above another structure of this formula, one from OQMD in space group P4_122."]}, "run_times": {"this_property": ["r²SCAN single point with electric field gradients (14 atoms, 300 k-points): 11 s on 4 vCPUs (AMD EPYC)."]}}